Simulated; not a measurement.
{"formula": "KMgPdCl6", "space_group": "C2", "property": "band gap", "method": {"name": "HSE06, without phonons or spin–orbit coupling", "program": "dft", "known_error": "In our one test on a magnet of a 4d or 5d metal HSE06's gap was about 2 eV wider than the measured one, and in 44 magnetic insulators of 3d metals it missed by 0.7 eV on average."}, "notes": ["Whether the gap is direct is judged in the zone of the magnetic cell, which is twice as large as the crystal's primitive cell and folds its bands.", "The remaining notes are on the crystal's structure and ground state.", "r²SCAN+rVV10 can choose the wrong magnetic order, or give one to a crystal that really has none."], "caution": "The crystal's structure or ground state is in some doubt; see the notes after the results.", "structure": {"cell": {"a": 6.469, "b": 10.696, "c": 6.862, "beta": 92.12}, "sites": [["K", "2a", 0, 0, 0], ["Mg", "2b", 0, 0.6702, 0.5], ["Pd", "2b", 0, 0.3288, 0.5], ["Cl", "4c", 0.1356, 0.4883, 0.6987], ["Cl", "4c", 0.1752, 0.1784, 0.6931], ["Cl", "4c", 0.1866, 0.8115, 0.7205]], "relaxed_in": "r²SCAN+rVV10", "starting_structure": "a calculated one from the Alexandria database"}, "values": {"band_gap_eV": 1.84, "gap_type": "indirect", "least_direct_gap_eV": 1.9, "sizes_of_the_largest_moments_within_atomic_spheres_μB": {"Pd": 0.55, "Cl": 0.14}}, "ground_state": {"method": "r²SCAN+rVV10", "program": "dft", "energy_above_hull_meV_per_atom": 60, "band_gap_eV": 0.76, "magnetic_order": "antiferromagnetic", "kind_of_order_is_decided_in_this_method": false}, "notes_on_the_results": {"notes": ["The remaining notes are on the crystal's structure and ground state.", "The magnetic order is undecided, since the lowest states are too close to rank with confidence.", "The gap depends on the order: in r²SCAN+rVV10 and on the same k-points, another state, with a net moment of 1.0 μB per formula unit, has a gap that is 0.06 eV narrower."]}, "run_times": {"this_property": ["HSE06 single point with band energies (18 atoms, 24 k-points, bands at 5 k-points, spin-polarised): 97 s on 16 vCPUs (Intel Xeon)."]}}